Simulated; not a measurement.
{"formula": "Rb2AgCrCl6", "space_group": "P-3m1", "property": "relaxed structure and formation energy", "method": {"name": "r²SCAN+U+rVV10 (U = 1 eV on Cr)", "program": "dft", "known_error": "On oxides and halides with a U in our tests, it missed measured formation enthalpies by 0.03 eV per atom and volumes by 2% on average. Its competing phases and elements may have used any of our builds. Put on one zero, their energies agreed within 0.13 meV per atom in nine of ten, but about one magnetic run in fifty ended in another state."}, "notes": ["A learned potential took the relaxation's first steps, and DFT finished it. No distortion of lower symmetry was looked for, except any that an order of spins or orbitals brings, so the crystal may be unstable against one.", "The hull is built from a list of measured and predicted phases of these elements, in the same method. Most of those were relaxed by a learned potential and then loosely by DFT, which in a few left the potential's cell as it was.", "The energies of the metals with a U, and of O₂, F₂ and Cl₂, each have a shift that is fitted to measured formation enthalpies.", "The formation energy is relative to bcc Rb, fcc Ag, Cr's fitted energy and Cl₂'s fitted energy.", "Our list of phases has no other structure of this formula, so none was compared.", "Its gap is called direct or indirect in the zone of the magnetic cell, which is twice as large as the crystal's primitive cell and folds its bands.", "In our tests on five chlorides and bromides, the gap in r²SCAN with a U was up to 1.5 eV too narrow.", "r²SCAN+U+rVV10 can choose the wrong magnetic order, or give one to a crystal that really has none."], "structure": {"cell": {"a": 6.931, "c": 6.403}, "sites": [["Rb", "2d", "1/3", "2/3", 0.2772], ["Ag", "1a", 0, 0, 0], ["Cr", "1b", 0, 0, 0.5], ["Cl", "6i", 0.1629, 0.8371, 0.7107]], "relaxed_in": "r²SCAN+U+rVV10 (U = 1 eV on Cr)", "before_relaxation": {"source": "a calculated one, made by putting other elements into a structure from the Materials Project or the Crystallography Open Database and relaxing it with the learned potential PET-OMat", "space_group": "P-3m1", "cell": {"a": 7.213, "c": 6.651}, "sites": [["Rb", "2d", "1/3", "2/3", 0.3076], ["Ag", "1a", 0, 0, 0], ["Cr", "1b", 0, 0, 0.5], ["Cl", "6i", 0.1558, 0.8442, 0.7058]]}}, "values": {"formation_energy_eV_per_atom": -1.624, "energy_above_hull_meV_per_atom": 16, "band_gap_eV": 1.92, "gap_is_direct": true, "least_direct_gap_eV": 1.92, "density_g_per_cm3": 3.39, "volume_Å3_per_atom": 26.64, "magnetic_order": "antiferromagnetic", "kind_of_order_is_decided_in_this_method": true, "net_moment_μB_per_formula_unit": 0.0, "dimensions_of_bonding": 3, "is_polar": false, "nearest_neighbours_Å": {"Cr–Cl": 2.38, "Ag–Cl": 2.69, "Rb–Cl": 3.45}, "neighbours": {"Rb": "9 Cl (3 at 3.45 and 6 at 3.47 Å)", "Ag": "6 Cl at 2.69 Å [AgCl₆ octahedron, angles 78 to 102°]", "Cr": "6 Cl at 2.38 Å [CrCl₆ octahedron]", "Cl": "1 Cr at 2.38 Å, 1 Ag at 2.69 Å (Cr–Cl–Ag 78°) and 3 Rb (1 at 3.45 and 2 at 3.47 Å)"}, "shortest_distances_of_other_pairs_Å": {"Ag–Cr": 3.2}, "lowest_mixture_of_other_formulas": [{"formula": "Rb3Cr2Cl9", "space_group": "P6_3/mmc", "share_of_atoms": 0.7, "formation_energy_eV_per_atom": -1.846, "structure_is_by_analogy": true}, {"formula": "AgCl", "space_group": "Fm-3m", "share_of_atoms": 0.15, "formation_energy_eV_per_atom": -0.617, "structure_is_from": "the Materials Project"}, {"formula": "Rb2AgCl3", "space_group": "Pnma", "share_of_atoms": 0.15, "formation_energy_eV_per_atom": -1.699, "structure_is_from": "the Materials Project"}], "energy_above_that_mixture_meV_per_atom": 16}, "notes_on_the_results": {"notes": ["Through its 6 Cl, Ag shares faces with 2 Cr. Through its 6 Cl, Cr shares faces with 2 Ag. That count leaves out Rb.", "Occupations of the d shells' natural orbitals, out of 1 for each spin, with U = 1 eV on Cr: Cr, majority 0.99 × 3, 0.37 × 2 and minority 0.25 × 2, 0.08 × 3."]}, "run_times": {"relaxation_and_ground_state": ["r²SCAN+U+rVV10 single point, 4 runs: from 10 s (10 atoms, 48 k-points, light settings) to 32 s (20 atoms, 24 k-points, spin-polarised, light settings) on 4 vCPUs (Intel Xeon), summing to 75 s.", "r²SCAN+U+rVV10 single point, 5 runs (spin-polarised): from 8 s (10 atoms, 6×6×6 k-mesh) to 46 s (20 atoms, 108 k-points) on 16 vCPUs (Intel Xeon), summing to 93 s.", "r²SCAN+U+rVV10 relaxation (10 atoms, 48 k-points, spin-polarised, 6 steps): 8 s on 16 vCPUs (Intel Xeon).", "r²SCAN+U+rVV10 single point with band energies, 2 runs (20 atoms, 108 k-points, spin-polarised): 48 s (bands at 46 k-points) and 68 s (bands at 41 k-points) on 16 vCPUs (Intel Xeon).", "Together these used 63 vCPU-minutes."]}}